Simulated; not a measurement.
{"material": "amorphous SiO₂/largely crystalline HfO₂ with an oxide layer of Hg, at 10.9×10¹⁴ cations/cm²", "family": "thinner and thicker dipole layers between amorphous silica and largely crystalline hafnia", "design": {"dopant": "Hg", "codopant": null, "share": 50, "cations": 12}, "added_cations_1e14_per_cm2": {"Hg": 10.88}, "method": "Learned potentials made this structure. NEP89 quenched the two films, and PET-MAD relaxed them, and then, with every mass set to 25 u, melted the middle of the stack at 5000 K, held it at 3200 K for 4.5 ps, cooled it to 1400 K in 9 ps and then to 100 K, and relaxed it. r²SCAN at 500 eV (PAW, Γ point, dipole correction) then relaxed it for up to 12 steps, towards 0.12 eV/Å. Atoms tagged 0 stayed where the potentials put them, and those tagged 2 moved as one body. The undoped stacks' and crystalline oxides' values were calculated beforehand in the DFT code, with the same PAW files. A threshold shift is the vacuum step of a blank, which is the same stack with a layer of HfO₂, less this stack's. The blank's layer has as many cations as this one. What HSE06 adds to the blank is taken from a blank with eight. No cell was tested for whether bonds still join the silica to the hafnia.", "check_against_measurements": "At this dose the method failed its check. With La, Al and Y, mean shifts from the blank were 0.37 V off, where predicting no shift gives 0.29, though the three came out in the measured order. From the stack with no layer, which wasn't the check's zero, they were 0.20 V off. The measured values were interpolated or scaled from other doses, and the other elements and quantities are unchecked at this one. No measured shift was compared for Hg.", "limits": "There is no silicon channel, gate metal or fixed charge, and the layer was put at the interface by hand. The potentials have no explicit long-range electrostatics. PET-MAD's energies favour large dipoles more than r²SCAN's do, so it probably exaggerates differences between layers. The slab's free faces can set its gap. The melt's height is fixed by an assumed volume for each oxide, which the added thickness mostly repeats.", "note": "This is one small glass. Its step scatters from glass to glass by 0.6 to 1.2 V, depending on the layer, so only the mean of many is a prediction. A state's shares are as the DFT code divides it among the atoms, and another division would give other shares.", "zero_of_the_shifts": "The blank only adds HfO₂ to HfO₂, which should shift nothing, yet its vacuum step lies 0.41 ± 0.05 V from that of the stack with no layer, for an unknown cause. So the zero of these shifts is unsure by about that much, and those from the blank were mostly more negative than the measured ones.", "r2SCAN": {"vacuum_step_hafnia_less_silica_eV": -0.517, "slab_gap_eV": 1.746, "highest_filled_state_shares": {"O": 0.93, "Si": 0.0, "Hf": 0.04, "Hg": 0.03}, "lowest_empty_state_shares": {"O": 0.54, "Si": 0.02, "Hf": 0.02, "Hg": 0.42}, "threshold_shift_V": -1.226, "largest_force_left_eV_per_angstrom": 0.1, "dopants": {"Hg": {"effective_coordination_number": 2.75, "oxygen_bond_angstrom": 2.121, "share_of_its_oxygens_on_Si": 0.29, "share_of_its_oxygens_on_Hf": 0.52}}, "Si_O_Si_bridges": 45, "oxygens_on_one_Si": 6, "O_O_bonds": 0}, "structure_from_the_learned_potentials": {"cell_angstrom": [10.5, 10.5, 30.0], "elements": "O O O O Si O O Si Si Si O O Si O O O O Si Si O O O O O Si Si O Si O O O O O Si Si Si O Si Si Si Si O O O O O O Si O O O O O O O O O O Si Si Si O O Si O O Si O O O Si O O O O O Hf O O Hf O O O O Hf O O O O O O O Hf O Hf O Hf O O Hf O O Hf Hf Hf Hf O Hf Hf O O Hf O O Hf O O O O O O Hf Hf O Hf O O O O O Hf Hf Hf O O Hf O Hf O O Hf O O O O Hg O Hg Hg O O Hg O Hg Hg O Hg O O O O Hg Hg Hg Hg O Hg O", "tags": "101101000001100010010001011001010111111110001101100101011110111010010001211112222122122111112211122211121112211212122121211121121212222212211222111111111111111111111111", "positions_angstrom": [[2.858, 6.808, 9.915], [8.428, 9.501, 7.27], [1.612, 2.546, 9.165], [10.14, 3.628, 12.417], [6.46, 1.243, 5.794], [7.449, 7.117, 12.006], [7.334, 5.438, 5.511], [0.918, 10.482, 6.308], [5.293, 10.36, 8.039], [8.407, 6.592, 5.969], [3.147, 2.494, 5.877], [9.795, 6.213, 12.632], [6.826, 8.261, 11.054], [2.041, 4.934, 5.847], [6.105, 4.55, 7.761], [6.341, 0.931, 7.386], [4.835, 10.274, 9.637], [0.314, 2.493, 8.121], [7.405, 8.448, 7.966], [2.158, 9.85, 9.699], [0.814, 1.424, 7.031], [8.409, 8.034, 5.139], [5.873, 8.886, 7.577], [5.023, 5.335, 9.86], [0.693, 5.272, 6.715], [7.341, 0.741, 11.918], [6.052, 1.532, 12.448], [3.574, 0.929, 5.922], [9.287, 2.164, 8.514], [7.749, 4.677, 13.1], [3.861, 0.274, 7.398], [3.478, 9.437, 11.974], [2.281, 0.068, 5.41], [0.755, 9.358, 9.107], [4.284, 6.536, 10.646], [3.085, 4.686, 12.481], [3.293, 0.292, 15.063], [1.291, 6.522, 9.527], [9.244, 1.117, 9.787], [0.282, 5.07, 12.093], [3.446, 10.27, 10.579], [7.872, 6.982, 7.462], [10.147, 10.115, 5.36], [5.003, 0.852, 5.124], [1.638, 5.171, 13.015], [0.462, 7.895, 9.72], [0.218, 3.897, 7.38], [10.076, 2.0, 12.471], [3.083, 1.292, 11.029], [9.927, 5.966, 5.944], [1.153, 6.205, 7.943], [8.201, 6.855, 14.613], [7.592, 0.254, 5.134], [5.292, 7.786, 10.749], [3.555, 4.084, 7.888], [7.739, 1.071, 10.359], [3.998, 5.986, 12.156], [10.276, 1.638, 10.91], [2.944, 2.606, 10.123], [6.264, 4.364, 6.129], [8.235, 6.215, 13.1], [9.916, 10.204, 9.424], [0.627, 5.409, 10.524], [4.898, 4.13, 8.801], [2.766, 3.857, 11.132], [6.743, 2.852, 5.679], [3.355, 4.049, 6.262], [4.527, 2.752, 9.58], [0.94, 9.397, 7.512], [4.732, 4.597, 5.574], [8.635, 9.6, 5.661], [7.519, 8.45, 9.593], [4.563, 9.508, 23.06], [0.666, 1.398, 13.468], [0.674, 0.712, 20.933], [5.985, 7.717, 20.437], [7.061, 6.042, 20.734], [7.332, 0.761, 24.82], [2.034, 9.506, 22.854], [0.792, 2.508, 24.442], [7.331, 7.764, 24.832], [8.63, 1.249, 12.829], [7.331, 4.257, 24.826], [4.888, 4.262, 24.869], [1.76, 2.529, 20.773], [4.888, 7.756, 24.871], [4.567, 2.51, 23.055], [0.619, 7.816, 20.878], [0.546, 9.527, 19.003], [3.184, 4.215, 21.235], [0.67, 4.28, 20.965], [5.91, 0.702, 21.03], [6.037, 2.508, 24.449], [9.81, 9.507, 23.063], [4.444, 0.824, 19.631], [9.85, 7.892, 17.32], [7.074, 2.5, 20.721], [4.89, 0.76, 24.871], [7.283, 6.017, 22.871], [6.035, 9.508, 24.452], [8.406, 7.757, 21.203], [3.095, 7.773, 21.222], [9.706, 4.306, 19.451], [0.786, 6.008, 24.445], [9.681, 7.705, 19.43], [9.721, 0.758, 19.522], [5.842, 9.932, 18.846], [3.449, 7.758, 23.34], [6.031, 6.009, 24.452], [8.434, 4.229, 21.152], [0.39, 2.532, 19.214], [8.696, 7.76, 23.354], [5.608, 5.389, 18.407], [7.281, 9.51, 22.867], [1.795, 6.053, 20.729], [4.566, 6.01, 23.052], [10.144, 4.262, 24.873], [3.139, 2.478, 19.247], [2.085, 7.761, 24.818], [3.193, 0.776, 21.241], [9.812, 6.012, 23.059], [1.889, 9.468, 20.708], [7.06, 9.475, 20.678], [8.442, 0.776, 21.185], [3.452, 4.259, 23.337], [9.654, 4.222, 17.326], [2.469, 3.821, 16.386], [2.038, 2.511, 22.854], [2.293, 7.799, 17.028], [2.085, 4.255, 24.811], [4.396, 4.165, 19.569], [3.454, 0.758, 23.337], [8.7, 4.26, 23.352], [10.145, 0.76, 24.872], [9.814, 2.512, 23.059], [0.79, 9.506, 24.444], [3.134, 5.783, 19.204], [8.702, 0.76, 23.349], [2.085, 0.756, 24.808], [5.9, 4.342, 20.917], [0.807, 9.071, 16.984], [2.035, 6.015, 22.858], [10.143, 7.756, 24.876], [7.287, 2.514, 22.865], [7.047, 9.628, 11.927], [6.451, 9.834, 16.948], [8.406, 2.433, 19.209], [6.373, 4.154, 17.036], [4.852, 0.664, 13.848], [5.642, 2.478, 19.183], [0.498, 9.208, 14.922], [8.525, 1.81, 16.39], [10.139, 0.751, 17.223], [2.359, 2.289, 14.547], [8.933, 9.385, 14.8], [3.869, 3.788, 13.586], [4.221, 7.753, 18.979], [8.502, 9.522, 19.27], [0.398, 6.002, 19.174], [3.179, 9.777, 19.129], [8.37, 6.037, 19.23], [5.911, 4.013, 13.401], [2.191, 5.796, 16.745], [1.932, 9.569, 13.389], [9.013, 5.62, 16.036], [6.959, 9.851, 15.031], [1.002, 2.488, 17.006], [6.95, 2.833, 15.642]]}, "structure_after_r2SCAN": {"cell_angstrom": [10.5, 10.5, 30.0], "elements": "O O O O Si O O Si Si Si O O Si O O O O Si Si O O O O O Si Si O Si O O O O O Si Si Si O Si Si Si Si O O O O O O Si O O O O O O O O O O Si Si Si O O Si O O Si O O O Si O O O O O Hf O O Hf O O O O Hf O O O O O O O Hf O Hf O Hf O O Hf O O Hf Hf Hf Hf O Hf Hf O O Hf O O Hf O O O O O O Hf Hf O Hf O O O O O Hf Hf Hf O O Hf O Hf O O Hf O O O O Hg O Hg Hg O O Hg O Hg Hg O Hg O O O O Hg Hg Hg Hg O Hg O", "tags": "101101000001100010010001011001010111111110001101100101011110111010010001211112222122122111112211122211121112211212122121211121121212222212211222111111111111111111111111", "positions_angstrom": [[2.807, 6.783, 9.922], [8.428, 9.501, 7.27], [1.598, 2.554, 9.178], [10.138, 3.617, 12.465], [6.46, 1.243, 5.794], [7.388, 7.096, 11.804], [7.334, 5.438, 5.511], [0.918, 10.482, 6.308], [5.293, 10.36, 8.039], [8.407, 6.592, 5.969], [3.147, 2.494, 5.877], [9.675, 6.182, 12.59], [6.742, 8.298, 10.981], [2.041, 4.934, 5.847], [6.105, 4.55, 7.761], [6.341, 0.931, 7.386], [4.822, 10.293, 9.639], [0.314, 2.493, 8.121], [7.405, 8.448, 7.966], [2.154, 9.843, 9.682], [0.814, 1.424, 7.031], [8.409, 8.034, 5.139], [5.873, 8.886, 7.577], [5.002, 5.342, 9.855], [0.693, 5.272, 6.715], [7.281, 0.756, 11.834], [5.951, 1.533, 12.268], [3.574, 0.929, 5.922], [9.287, 2.164, 8.514], [7.62, 4.582, 12.683], [3.861, 0.274, 7.398], [3.412, 9.435, 11.966], [2.281, 0.068, 5.41], [0.748, 9.352, 9.103], [4.242, 6.536, 10.634], [3.021, 4.724, 12.493], [3.345, 0.063, 14.968], [1.247, 6.508, 9.528], [9.242, 1.117, 9.78], [0.214, 5.072, 12.078], [3.423, 10.274, 10.572], [7.872, 6.982, 7.462], [10.147, 10.115, 5.36], [5.003, 0.852, 5.124], [1.575, 5.27, 12.97], [0.438, 7.893, 9.719], [0.218, 3.897, 7.38], [10.013, 1.988, 12.498], [3.056, 1.294, 11.028], [9.927, 5.966, 5.944], [1.153, 6.205, 7.943], [7.812, 6.694, 14.372], [7.592, 0.254, 5.134], [5.208, 7.824, 10.68], [3.555, 4.084, 7.888], [7.721, 1.048, 10.29], [3.967, 6.002, 12.148], [10.229, 1.647, 10.935], [2.93, 2.62, 10.135], [6.264, 4.364, 6.129], [8.071, 6.115, 12.872], [9.927, 10.21, 9.432], [0.557, 5.392, 10.501], [4.898, 4.13, 8.801], [2.738, 3.864, 11.151], [6.743, 2.852, 5.679], [3.355, 4.049, 6.262], [4.515, 2.764, 9.597], [0.94, 9.397, 7.512], [4.732, 4.597, 5.574], [8.635, 9.6, 5.661], [7.504, 8.51, 9.571], [3.551, 8.996, 22.475], [0.552, 1.341, 13.517], [-0.341, 0.25, 20.464], [4.969, 7.204, 19.898], [6.052, 5.49, 20.083], [6.32, 0.249, 24.235], [1.022, 8.994, 22.269], [-0.22, 1.996, 23.858], [6.319, 7.252, 24.247], [8.518, 1.295, 12.795], [6.319, 3.744, 24.241], [3.876, 3.75, 24.284], [0.745, 2.029, 20.217], [3.876, 7.244, 24.286], [3.555, 1.998, 22.47], [-0.372, 7.292, 20.344], [-0.561, 9.064, 18.645], [2.183, 3.687, 20.671], [-0.32, 3.793, 20.433], [4.888, 0.172, 20.348], [5.025, 1.996, 23.864], [8.798, 8.995, 22.478], [3.392, 0.315, 18.947], [9.378, 7.491, 16.832], [6.033, 1.965, 20.137], [3.878, 0.248, 24.286], [6.271, 5.504, 22.286], [5.023, 8.996, 23.867], [7.402, 7.254, 20.597], [2.114, 7.33, 20.57], [8.748, 3.811, 18.934], [-0.226, 5.496, 23.86], [8.741, 7.229, 18.862], [8.722, 0.275, 19.015], [4.687, 9.301, 18.209], [2.437, 7.246, 22.755], [5.019, 5.497, 23.867], [7.415, 3.741, 20.55], [-0.645, 2.029, 18.721], [7.684, 7.248, 22.768], [4.794, 4.963, 18.138], [6.269, 8.998, 22.282], [0.82, 5.554, 20.153], [3.554, 5.498, 22.467], [9.132, 3.75, 24.288], [2.106, 1.985, 18.673], [1.073, 7.249, 24.233], [2.224, 0.199, 20.613], [8.8, 5.5, 22.474], [0.858, 8.998, 20.177], [6.045, 8.939, 20.109], [7.419, 0.256, 20.614], [2.44, 3.747, 22.752], [8.819, 3.672, 16.812], [1.676, 3.38, 16.055], [1.026, 1.999, 22.269], [1.807, 7.335, 16.65], [1.073, 3.743, 24.226], [3.39, 3.645, 19.048], [2.442, 0.246, 22.752], [7.688, 3.748, 22.767], [9.133, 0.248, 24.287], [8.802, 2.0, 22.474], [-0.222, 8.994, 23.859], [2.164, 5.225, 18.654], [7.69, 0.247, 22.764], [1.073, 0.244, 24.223], [4.885, 3.763, 20.412], [0.384, 8.745, 16.794], [1.024, 5.503, 22.273], [9.131, 7.244, 24.291], [6.275, 2.002, 22.28], [6.982, 9.641, 11.879], [5.748, 9.402, 16.505], [7.36, 1.922, 18.618], [5.596, 3.802, 16.71], [4.828, 0.564, 13.675], [4.603, 1.961, 18.559], [0.292, 9.029, 14.74], [7.752, 1.47, 15.93], [9.368, 0.313, 16.742], [2.489, 2.026, 14.468], [8.682, 9.11, 14.605], [3.755, 3.839, 13.635], [3.335, 7.254, 18.38], [7.419, 9.032, 18.628], [-0.566, 5.499, 18.627], [1.859, 9.483, 18.296], [7.422, 5.553, 18.606], [5.808, 3.924, 13.193], [1.477, 5.378, 16.244], [1.804, 9.432, 13.328], [8.431, 5.304, 15.736], [6.708, 9.677, 14.772], [0.197, 1.992, 16.48], [6.152, 2.556, 15.246]]}, "run_times": ["melt and quench of 2 cells with the learned potential PET-MAD, 64 runs (168 atoms): 2,185 to 7,542 s each on 4 vCPUs (AMD EPYC, Intel Xeon).", "r²SCAN relaxation, 117 runs (168 atoms): 182 to 1,627 s each on 16 vCPUs (AMD EPYC, Intel Xeon).", "HSE06 single point, 3 runs (168 atoms): 560 to 1,955 s each on 16 vCPUs (AMD EPYC, Intel Xeon)."]}